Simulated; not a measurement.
{"material": "amorphous LaScO₃ on GaN", "family": "amorphous insulators on GaN and silicon carbide", "design": {"channel": "GaN", "host": "La", "guest": "Sc", "share": 0.5, "nitrogen": 0}, "what": "one periodic stack of amorphous LaScO₃ and GaN(0001), with two interfaces", "formula": "Ga120La21Sc21H18N120O72", "method": "Quenched from the melt with the learned potential PET-MAD, and partly relaxed in r²SCAN with the channel's inner planes held. The barriers use this stack's line-up, HSE06 edges for the channel, and dielectric-dependent PBE0 edges for the vibrating glass. The channel is two mirrored halves, whose backs are capped with hydrogen and face each other across a gap.", "check_against_measurements": {"summary": "Barriers for holes were compared with 18 photoemission values from three groups, mostly of simple oxides on GaN. A change of insulator within one group's values was 0.63 eV off, against 1.03 eV for predicting no change, but among the metal oxides alone it was hardly better than predicting no change. Barriers for electrons failed the same check (1.6 eV off, no better than no change), and oxynitrides, the interface's own dipole and the other properties are unchecked.", "properties": {"barrier for holes": {"bar": "missed, with an error in a change of 0.63 eV, where 0.5 was allowed and predicting no change gives 1.03", "least_change_taken_as_resolved": "0.65 eV"}}, "failed": {"barrier for electrons": "an error in a change of 1.63 eV, against a bar of 0.50 and 1.60 for predicting no change"}}, "known_limit": "Against 12 measured cases on GaN and SiC, ten of this method's conduction edges were within about 0.8 eV, as often high as low. MgO's was about 3 eV too low, and that of an oxide of Al and Ti 1.5 eV too high. So a change in the barrier for electrons between insulators was no better than predicting none.", "caveats": ["By our own rule, a cell is partly crystallised if its cations' strongest Bragg peak is over half a perfect crystal's. Glassy ones have 0.15 to 0.4 of it, and some lie between.", "The hybrid's gaps of these glasses can miss those of real films by about 2 eV either way. Silica's is 9.9 eV against a measured 8.9 (Afanas'ev and Stesmans, 2000), and MgO's barriers on GaN are 2.3 eV for holes and 0.1 for electrons, against a measured 1.2 and 2.8 (Supardan and colleagues, 2019)."], "against_photoemission": "This very pair wasn't compared. In the check's La₂O₃ on GaN, the barrier for holes is 0.97 eV below one group's measured value. This design may miss by another amount.", "quench_ps": 13.8, "partly_crystallised": false, "strongest_bragg_peak_of_the_cations": 0.279, "barriers_ev": {"electrons": 1.83, "holes": 0.47}, "r2scan_gap_at_one_k_point_ev": 2.324, "largest_force_left_ev_angstrom": 0.285, "structure_from_learned_potential": {"lattice_angstrom": [[9.567, 5.524, 0.0], [-9.567, 5.524, 0.0], [0.0, 0.0, 48.26]], "sites_fractional": [["Ga", 0.9987, 0.4981, 0.5814], ["Ga", 0.1666, 0.8336, 0.5804], ["Ga", 0.9989, 0.9975, 0.5844], ["Ga", 0.1664, 0.3325, 0.5823], ["Ga", 0.3289, 0.6625, 0.5813], ["Ga", 0.3327, 0.167, 0.5819], ["Ga", 0.497, 0.4964, 0.5816], ["Ga", 0.6647, 0.8329, 0.5732], ["Ga", 0.4984, 0.0007, 0.5821], ["Ga", 0.6659, 0.3333, 0.5821], ["Ga", 0.8364, 0.6651, 0.5821], ["Ga", 0.834, 0.1689, 0.5821], ["N", 0.1643, 0.6648, 0.5676], ["N", 0.334, 0.0015, 0.5679], ["N", 0.1636, 0.164, 0.5691], ["N", 0.3324, 0.498, 0.5679], ["N", 0.4964, 0.8323, 0.5683], ["N", 0.4999, 0.3322, 0.5682], ["N", 0.6667, 0.6652, 0.5687], ["N", 0.8338, 0.0008, 0.5688], ["N", 0.6663, 0.1663, 0.5685], ["N", 0.8322, 0.4981, 0.5682], ["N", 0.9986, 0.8339, 0.5686], ["N", 0.0005, 0.3326, 0.5682], ["Ga", 0.1658, 0.6661, 0.5274], ["Ga", 0.3334, 0.0007, 0.5276], ["Ga", 0.1664, 0.1664, 0.5283], ["Ga", 0.3328, 0.4992, 0.5277], ["Ga", 0.4971, 0.8334, 0.5267], ["Ga", 0.4999, 0.3325, 0.5277], ["Ga", 0.6667, 0.664, 0.5269], ["Ga", 0.8365, 0.0029, 0.5271], ["Ga", 0.6667, 0.167, 0.528], ["Ga", 0.8333, 0.4993, 0.5277], ["Ga", 0.9999, 0.8339, 0.528], ["Ga", 0.0007, 0.3338, 0.5278], ["N", 0.0, 0.5, 0.5143], ["N", 0.1667, 0.8333, 0.5143], ["N", 0.0, 0.0, 0.5143], ["N", 0.1667, 0.3333, 0.5143], ["N", 0.3333, 0.6667, 0.5143], ["N", 0.3333, 0.1667, 0.5143], ["N", 0.5, 0.5, 0.5143], ["N", 0.6667, 0.8333, 0.5143], ["N", 0.5, 0.0, 0.5143], ["N", 0.6667, 0.3333, 0.5143], ["N", 0.8333, 0.6667, 0.5143], ["N", 0.8333, 0.1667, 0.5143], ["Ga", 0.0, 0.5, 0.4738], ["Ga", 0.1667, 0.8333, 0.4738], ["Ga", 0.0, 0.0, 0.4738], ["Ga", 0.1667, 0.3333, 0.4738], ["Ga", 0.3333, 0.6667, 0.4738], ["Ga", 0.3333, 0.1667, 0.4738], ["Ga", 0.5, 0.5, 0.4738], ["Ga", 0.6667, 0.8333, 0.4738], ["Ga", 0.5, 0.0, 0.4738], ["Ga", 0.6667, 0.3333, 0.4738], ["Ga", 0.8333, 0.6667, 0.4738], ["Ga", 0.8333, 0.1667, 0.4738], ["N", 0.1667, 0.6667, 0.4605], ["N", 0.3333, 1.0, 0.4605], ["N", 0.1667, 0.1667, 0.4605], ["N", 0.3333, 0.5, 0.4605], ["N", 0.5, 0.8333, 0.4605], ["N", 0.5, 0.3333, 0.4605], ["N", 0.6667, 0.6667, 0.4605], ["N", 0.8333, 1.0, 0.4605], ["N", 0.6667, 0.1667, 0.4605], ["N", 0.8333, 0.5, 0.4605], ["N", 0.0, 0.8333, 0.4605], ["N", 1.0, 0.3333, 0.4605], ["Ga", 0.1667, 0.6667, 0.4199], ["Ga", 0.3333, 1.0, 0.4199], ["Ga", 0.1667, 0.1667, 0.4199], ["Ga", 0.3333, 0.5, 0.4199], ["Ga", 0.5, 0.8333, 0.4199], ["Ga", 0.5, 0.3333, 0.4199], ["Ga", 0.6667, 0.6667, 0.4199], ["Ga", 0.8333, 1.0, 0.4199], ["Ga", 0.6667, 0.1667, 0.4199], ["Ga", 0.8333, 0.5, 0.4199], ["Ga", 0.0, 0.8333, 0.4199], ["Ga", 1.0, 0.3333, 0.4199], ["N", 0.0, 0.5, 0.4067], ["N", 0.1667, 0.8333, 0.4067], ["N", 0.0, 0.0, 0.4067], ["N", 0.1667, 0.3333, 0.4067], ["N", 0.3333, 0.6667, 0.4067], ["N", 0.3333, 0.1667, 0.4067], ["N", 0.5, 0.5, 0.4067], ["N", 0.6667, 0.8333, 0.4067], ["N", 0.5, 0.0, 0.4067], ["N", 0.6667, 0.3333, 0.4067], ["N", 0.8333, 0.6667, 0.4067], ["N", 0.8333, 0.1667, 0.4067], ["Ga", 0.0, 0.5, 0.3661], ["Ga", 0.1667, 0.8333, 0.3661], ["Ga", 0.0, 0.0, 0.3661], ["Ga", 0.1667, 0.3333, 0.3661], ["Ga", 0.3333, 0.6667, 0.3661], ["Ga", 0.3333, 0.1667, 0.3661], ["Ga", 0.5, 0.5, 0.3661], ["Ga", 0.6667, 0.8333, 0.3661], ["Ga", 0.5, 0.0, 0.3661], ["Ga", 0.6667, 0.3333, 0.3661], ["Ga", 0.8333, 0.6667, 0.3661], ["Ga", 0.8333, 0.1667, 0.3661], ["N", 0.1667, 0.6667, 0.3529], ["N", 0.3333, 1.0, 0.3529], ["N", 0.1667, 0.1667, 0.3529], ["N", 0.3333, 0.5, 0.3529], ["N", 0.5, 0.8333, 0.3529], ["N", 0.5, 0.3333, 0.3529], ["N", 0.6667, 0.6667, 0.3529], ["N", 0.8333, 1.0, 0.3529], ["N", 0.6667, 0.1667, 0.3529], ["N", 0.8333, 0.5, 0.3529], ["N", 0.0, 0.8333, 0.3529], ["N", 1.0, 0.3333, 0.3529], ["H", 0.3333, 1.0, 0.3317], ["H", 0.1667, 0.1667, 0.3317], ["H", 0.3333, 0.5, 0.3317], ["H", 0.5, 0.8333, 0.3317], ["H", 0.6667, 0.6667, 0.3317], ["H", 0.6667, 0.1667, 0.3317], ["H", 0.8333, 0.5, 0.3317], ["H", 0.0, 0.8333, 0.3317], ["H", 1.0, 0.3333, 0.3317], ["Ga", 0.9978, 0.5015, 0.9983], ["Ga", 0.1685, 0.8346, 0.0107], ["Ga", 0.0051, 0.0035, 0.0001], ["Ga", 0.1712, 0.3327, 0.9964], ["Ga", 0.3378, 0.6669, 0.0016], ["Ga", 0.3347, 0.1625, 0.0009], ["Ga", 0.5058, 0.4987, 0.9983], ["Ga", 0.6717, 0.8309, 0.9978], ["Ga", 0.5008, 0.9952, 0.9984], ["Ga", 0.664, 0.326, 0.9991], ["Ga", 0.8401, 0.6738, 0.0003], ["Ga", 0.8281, 0.1559, 1.0], ["N", 0.1663, 0.6642, 0.0137], ["N", 0.339, 0.9985, 0.0148], ["N", 0.1709, 0.1699, 0.0131], ["N", 0.3358, 0.4975, 0.0121], ["N", 0.5059, 0.8332, 0.0128], ["N", 0.5008, 0.331, 0.0128], ["N", 0.6693, 0.666, 0.0129], ["N", 0.8356, 0.9954, 0.0135], ["N", 0.6644, 0.1619, 0.0133], ["N", 0.8308, 0.499, 0.0121], ["N", 0.0032, 0.8374, 0.0151], ["N", 0.0006, 0.332, 0.0101], ["Ga", 0.1663, 0.6632, 0.0551], ["Ga", 0.3374, 0.0029, 0.0554], ["Ga", 0.1671, 0.1678, 0.0535], ["Ga", 0.3337, 0.4982, 0.0531], ["Ga", 0.5021, 0.8343, 0.0534], ["Ga", 0.501, 0.3341, 0.0535], ["Ga", 0.6662, 0.6668, 0.0533], ["Ga", 0.8329, 0.9989, 0.0537], ["Ga", 0.6665, 0.1663, 0.0536], ["Ga", 0.8325, 0.4995, 0.0532], ["Ga", 0.9974, 0.8339, 0.0556], ["Ga", 0.0005, 0.3327, 0.0524], ["N", 0.0, 0.5, 0.0671], ["N", 0.1667, 0.8333, 0.0671], ["N", 0.0, 0.0, 0.0671], ["N", 0.1667, 0.3333, 0.0671], ["N", 0.3333, 0.6667, 0.0671], ["N", 0.3333, 0.1667, 0.0671], ["N", 0.5, 0.5, 0.0671], ["N", 0.6667, 0.8333, 0.0671], ["N", 0.5, 0.0, 0.0671], ["N", 0.6667, 0.3333, 0.0671], ["N", 0.8333, 0.6667, 0.0671], ["N", 0.8333, 0.1667, 0.0671], ["Ga", 0.0, 0.5, 0.1076], ["Ga", 0.1667, 0.8333, 0.1076], ["Ga", 0.0, 0.0, 0.1076], ["Ga", 0.1667, 0.3333, 0.1076], ["Ga", 0.3333, 0.6667, 0.1076], ["Ga", 0.3333, 0.1667, 0.1076], ["Ga", 0.5, 0.5, 0.1076], ["Ga", 0.6667, 0.8333, 0.1076], ["Ga", 0.5, 0.0, 0.1076], ["Ga", 0.6667, 0.3333, 0.1076], ["Ga", 0.8333, 0.6667, 0.1076], ["Ga", 0.8333, 0.1667, 0.1076], ["N", 0.1667, 0.6667, 0.1209], ["N", 0.3333, 1.0, 0.1209], ["N", 0.1667, 0.1667, 0.1209], ["N", 0.3333, 0.5, 0.1209], ["N", 0.5, 0.8333, 0.1209], ["N", 0.5, 0.3333, 0.1209], ["N", 0.6667, 0.6667, 0.1209], ["N", 0.8333, 1.0, 0.1209], ["N", 0.6667, 0.1667, 0.1209], ["N", 0.8333, 0.5, 0.1209], ["N", 0.0, 0.8333, 0.1209], ["N", 1.0, 0.3333, 0.1209], ["Ga", 0.1667, 0.6667, 0.1614], ["Ga", 0.3333, 1.0, 0.1614], ["Ga", 0.1667, 0.1667, 0.1614], ["Ga", 0.3333, 0.5, 0.1614], ["Ga", 0.5, 0.8333, 0.1614], ["Ga", 0.5, 0.3333, 0.1614], ["Ga", 0.6667, 0.6667, 0.1614], ["Ga", 0.8333, 1.0, 0.1614], ["Ga", 0.6667, 0.1667, 0.1614], ["Ga", 0.8333, 0.5, 0.1614], ["Ga", 0.0, 0.8333, 0.1614], ["Ga", 1.0, 0.3333, 0.1614], ["N", 0.0, 0.5, 0.1747], ["N", 0.1667, 0.8333, 0.1747], ["N", 0.0, 0.0, 0.1747], ["N", 0.1667, 0.3333, 0.1747], ["N", 0.3333, 0.6667, 0.1747], ["N", 0.3333, 0.1667, 0.1747], ["N", 0.5, 0.5, 0.1747], ["N", 0.6667, 0.8333, 0.1747], ["N", 0.5, 0.0, 0.1747], ["N", 0.6667, 0.3333, 0.1747], ["N", 0.8333, 0.6667, 0.1747], ["N", 0.8333, 0.1667, 0.1747], ["Ga", 0.0, 0.5, 0.2153], ["Ga", 0.1667, 0.8333, 0.2153], ["Ga", 0.0, 0.0, 0.2153], ["Ga", 0.1667, 0.3333, 0.2153], ["Ga", 0.3333, 0.6667, 0.2153], ["Ga", 0.3333, 0.1667, 0.2153], ["Ga", 0.5, 0.5, 0.2153], ["Ga", 0.6667, 0.8333, 0.2153], ["Ga", 0.5, 0.0, 0.2153], ["Ga", 0.6667, 0.3333, 0.2153], ["Ga", 0.8333, 0.6667, 0.2153], ["Ga", 0.8333, 0.1667, 0.2153], ["N", 0.1667, 0.6667, 0.2285], ["N", 0.3333, 1.0, 0.2285], ["N", 0.1667, 0.1667, 0.2285], ["N", 0.3333, 0.5, 0.2285], ["N", 0.5, 0.8333, 0.2285], ["N", 0.5, 0.3333, 0.2285], ["N", 0.6667, 0.6667, 0.2285], ["N", 0.8333, 1.0, 0.2285], ["N", 0.6667, 0.1667, 0.2285], ["N", 0.8333, 0.5, 0.2285], ["N", 0.0, 0.8333, 0.2285], ["N", 1.0, 0.3333, 0.2285], ["H", 0.3333, 1.0, 0.2497], ["H", 0.1667, 0.1667, 0.2497], ["H", 0.3333, 0.5, 0.2497], ["H", 0.5, 0.8333, 0.2497], ["H", 0.6667, 0.6667, 0.2497], ["H", 0.6667, 0.1667, 0.2497], ["H", 0.8333, 0.5, 0.2497], ["H", 0.0, 0.8333, 0.2497], ["H", 1.0, 0.3333, 0.2497], ["O", 0.8113, 0.1613, 0.7278], ["La", 0.8918, 0.3108, 0.9365], ["Sc", 0.8695, 0.8775, 0.9358], ["O", 0.8315, 0.336, 0.6669], ["Sc", 0.1039, 0.6547, 0.8281], ["O", 0.1906, 0.3294, 0.9572], ["O", 0.7948, 0.9778, 0.9097], ["La", 0.5654, 0.3062, 0.7696], ["O", 0.1862, 0.8352, 0.618], ["O", 0.045, 0.6974, 0.749], ["O", 0.3244, 0.6736, 0.9638], ["O", 0.9846, 0.9937, 0.6226], ["La", 0.8525, 0.6512, 0.8645], ["O", 0.3754, 0.2057, 0.912], ["Sc", 0.3412, 0.7638, 0.881], ["O", 0.1823, 0.5029, 0.6683], ["O", 0.0782, 0.7087, 0.871], ["La", 0.1533, 0.371, 0.8278], ["Sc", 0.7162, 0.2253, 0.7005], ["O", 0.9971, 0.497, 0.6203], ["O", 0.841, 0.4493, 0.9014], ["O", 0.7708, 0.8023, 0.8526], ["La", 0.3481, 0.5732, 0.7623], ["Sc", 0.636, 0.9616, 0.9364], ["O", 0.5562, 0.0824, 0.7898], ["O", 0.8022, 0.0703, 0.8575], ["Sc", 0.1661, 0.6719, 0.6403], ["La", 0.4976, 0.8435, 0.6871], ["O", 0.6644, 0.3348, 0.621], ["O", 0.3239, 0.899, 0.7223], ["O", 0.8003, 0.7139, 0.9087], ["La", 0.9566, 0.3808, 0.7672], ["O", 0.3001, 0.8223, 0.6667], ["O", 0.3282, 0.1256, 0.7562], ["O", 0.0746, 0.0392, 0.9084], ["O", 0.8333, 0.6575, 0.62], ["Sc", 0.193, 0.3619, 0.7008], ["O", 0.5033, 0.0092, 0.6203], ["O", 0.1286, 0.5312, 0.7976], ["O", 0.3369, 0.3453, 0.6676], ["O", 0.6893, 0.059, 0.677], ["La", 0.3817, 0.5591, 0.934], ["O", 0.7975, 0.434, 0.7779], ["O", 0.2078, 0.6119, 0.9121], ["O", 0.5045, 0.7767, 0.906], ["O", 0.0028, 0.6443, 0.668], ["O", 0.6707, 0.506, 0.6675], ["La", 0.859, 0.6873, 0.7741], ["La", 0.198, 0.7601, 0.942], ["O", 0.1631, 0.3306, 0.621], ["La", 0.6214, 0.9415, 0.7616], ["O", 0.5049, 0.8684, 0.8539], ["La", 0.2697, 0.0551, 0.8759], ["Sc", 0.1966, 0.1571, 0.9407], ["Sc", 0.5045, 0.3449, 0.6454], ["O", 0.3129, 0.9077, 0.9049], ["O", 0.2587, 0.8614, 0.8221], ["Sc", 0.6661, 0.1619, 0.641], ["Sc", 0.8348, 0.509, 0.6466], ["O", 0.8752, 0.7189, 0.9631], ["La", 0.3472, 0.1157, 0.7071], ["La", 0.2486, 0.89, 0.7705], ["O", 0.2013, 0.0325, 0.6681], ["Sc", 0.0003, 0.334, 0.6441], ["O", 0.8087, 0.8733, 0.6917], ["La", 0.1511, 0.1746, 0.7655], ["La", 0.5803, 0.5697, 0.7089], ["O", 0.683, 0.8325, 0.9592], ["La", 0.9011, 0.9751, 0.8176], ["Sc", 0.49, 0.1452, 0.9374], ["O", 0.4026, 0.7925, 0.7772], ["O", 0.9971, 0.3017, 0.8941], ["Sc", 0.8966, 0.0756, 0.7001], ["O", 0.8361, 0.1822, 0.6202], ["O", 0.0853, 0.1662, 0.72], ["O", 0.4772, 0.9759, 0.9598], ["O", 0.5864, 0.2514, 0.7244], ["O", 0.7914, 0.1187, 0.9627], ["O", 0.3173, 0.6482, 0.619], ["La", 0.7364, 0.5285, 0.9378], ["O", 0.9947, 0.5273, 0.9604], ["O", 0.5268, 0.6782, 0.6645], ["Sc", 0.6677, 0.8726, 0.8745], ["O", 0.0265, 0.203, 0.67], ["O", 0.6492, 0.1388, 0.9143], ["O", 0.6533, 0.3041, 0.9604], ["O", 0.1424, 0.4774, 0.7308], ["Sc", 0.3527, 0.5188, 0.6434], ["Sc", 0.3257, 0.9932, 0.6425], ["O", 0.2973, 0.3827, 0.7926], ["O", 0.4913, 0.13, 0.8513], ["O", 0.6389, 0.5425, 0.7528], ["O", 0.5057, 0.1668, 0.6664], ["O", 0.4885, 0.486, 0.6195], ["O", 0.2214, 0.5839, 0.8557], ["O", 0.3577, 0.4153, 0.7251], ["O", 0.3304, 0.1676, 0.6207], ["O", 0.0514, 0.9505, 0.7834], ["O", 0.9398, 0.6865, 0.8191], ["La", 0.7815, 0.7906, 0.6487], ["O", 0.7424, 0.8619, 0.7838], ["Sc", 0.1541, 0.152, 0.6446], ["Sc", 0.0458, 0.5082, 0.8818], ["Sc", 0.9722, 0.1151, 0.884], ["O", 0.5247, 0.5067, 0.96], ["O", 0.928, 0.4336, 0.8474], ["O", 0.3262, 0.1207, 0.9638], ["Sc", 0.4639, 0.976, 0.825], ["La", 0.7296, 0.2321, 0.8676], ["O", 0.5169, 0.7379, 0.7273], ["La", 0.1314, 0.6746, 0.7072], ["O", 0.987, 0.2111, 0.7952], ["O", 0.0992, 0.1401, 0.8518], ["O", 0.0239, 0.0136, 0.9624]]}, "structure_after_r2scan": {"lattice_angstrom": [[9.567, 5.524, 0.0], [-9.567, 5.524, 0.0], [0.0, 0.0, 48.26]], "sites_fractional": [["Ga", 0.9995, 0.5005, 0.5817], ["Ga", 0.1676, 0.8351, 0.5814], ["Ga", 1.0, 0.9992, 0.5848], ["Ga", 0.1666, 0.3334, 0.5828], ["Ga", 0.3294, 0.6634, 0.582], ["Ga", 0.3327, 0.1681, 0.5826], ["Ga", 0.4976, 0.4989, 0.5821], ["Ga", 0.6656, 0.8347, 0.5736], ["Ga", 0.4982, 0.0027, 0.5822], ["Ga", 0.6664, 0.3355, 0.5823], ["Ga", 0.8365, 0.6676, 0.5824], ["Ga", 0.8345, 0.1706, 0.582], ["N", 0.1657, 0.6669, 0.568], ["N", 0.3337, 0.003, 0.5681], ["N", 0.1648, 0.1659, 0.5692], ["N", 0.3325, 0.4993, 0.5682], ["N", 0.4968, 0.8338, 0.5686], ["N", 0.4999, 0.3341, 0.5685], ["N", 0.6666, 0.6666, 0.5685], ["N", 0.8346, 0.0024, 0.5687], ["N", 0.6665, 0.1681, 0.5685], ["N", 0.833, 0.5002, 0.5683], ["N", 1.0, 0.8353, 0.5688], ["N", 0.0016, 0.3349, 0.5684], ["Ga", 0.166, 0.6665, 0.5279], ["Ga", 0.3332, 0.0009, 0.528], ["Ga", 0.1667, 0.1668, 0.5286], ["Ga", 0.3327, 0.4992, 0.528], ["Ga", 0.497, 0.8335, 0.5272], ["Ga", 0.4998, 0.3327, 0.5281], ["Ga", 0.6667, 0.6642, 0.5272], ["Ga", 0.8366, 0.003, 0.5274], ["Ga", 0.6667, 0.1673, 0.5281], ["Ga", 0.8334, 0.4996, 0.528], ["Ga", 0.0003, 0.8341, 0.5284], ["Ga", 0.0011, 0.3342, 0.5281], ["N", 0.0, 0.5, 0.5143], ["N", 0.1667, 0.8333, 0.5143], ["N", 0.0, 0.0, 0.5143], ["N", 0.1667, 0.3333, 0.5143], ["N", 0.3333, 0.6667, 0.5143], ["N", 0.3333, 0.1667, 0.5143], ["N", 0.5, 0.5, 0.5143], ["N", 0.6667, 0.8333, 0.5143], ["N", 0.5, 0.0, 0.5143], ["N", 0.6667, 0.3333, 0.5143], ["N", 0.8333, 0.6667, 0.5143], ["N", 0.8333, 0.1667, 0.5143], ["Ga", 0.0, 0.5, 0.4738], ["Ga", 0.1667, 0.8333, 0.4738], ["Ga", 0.0, 0.0, 0.4738], ["Ga", 0.1667, 0.3333, 0.4738], ["Ga", 0.3333, 0.6667, 0.4738], ["Ga", 0.3333, 0.1667, 0.4738], ["Ga", 0.5, 0.5, 0.4738], ["Ga", 0.6667, 0.8333, 0.4738], ["Ga", 0.5, 0.0, 0.4738], ["Ga", 0.6667, 0.3333, 0.4738], ["Ga", 0.8333, 0.6667, 0.4738], ["Ga", 0.8333, 0.1667, 0.4738], ["N", 0.1667, 0.6667, 0.4605], ["N", 0.3333, 1.0, 0.4605], ["N", 0.1667, 0.1667, 0.4605], ["N", 0.3333, 0.5, 0.4605], ["N", 0.5, 0.8333, 0.4605], ["N", 0.5, 0.3333, 0.4605], ["N", 0.6667, 0.6667, 0.4605], ["N", 0.8333, 1.0, 0.4605], ["N", 0.6667, 0.1667, 0.4605], ["N", 0.8333, 0.5, 0.4605], ["N", 0.0, 0.8333, 0.4605], ["N", 1.0, 0.3333, 0.4605], ["Ga", 0.1667, 0.6667, 0.4199], ["Ga", 0.3333, 1.0, 0.4199], ["Ga", 0.1667, 0.1667, 0.4199], ["Ga", 0.3333, 0.5, 0.4199], ["Ga", 0.5, 0.8333, 0.4199], ["Ga", 0.5, 0.3333, 0.4199], ["Ga", 0.6667, 0.6667, 0.4199], ["Ga", 0.8333, 1.0, 0.4199], ["Ga", 0.6667, 0.1667, 0.4199], ["Ga", 0.8333, 0.5, 0.4199], ["Ga", 0.0, 0.8333, 0.4199], ["Ga", 1.0, 0.3333, 0.4199], ["N", 0.0, 0.5, 0.4067], ["N", 0.1667, 0.8333, 0.4067], ["N", 0.0, 0.0, 0.4067], ["N", 0.1667, 0.3333, 0.4067], ["N", 0.3333, 0.6667, 0.4067], ["N", 0.3333, 0.1667, 0.4067], ["N", 0.5, 0.5, 0.4067], ["N", 0.6667, 0.8333, 0.4067], ["N", 0.5, 0.0, 0.4067], ["N", 0.6667, 0.3333, 0.4067], ["N", 0.8333, 0.6667, 0.4067], ["N", 0.8333, 0.1667, 0.4067], ["Ga", 0.0, 0.5, 0.3661], ["Ga", 0.1667, 0.8333, 0.3661], ["Ga", 0.0, 0.0, 0.3661], ["Ga", 0.1667, 0.3333, 0.3661], ["Ga", 0.3333, 0.6667, 0.3661], ["Ga", 0.3333, 0.1667, 0.3661], ["Ga", 0.5, 0.5, 0.3661], ["Ga", 0.6667, 0.8333, 0.3661], ["Ga", 0.5, 0.0, 0.3661], ["Ga", 0.6667, 0.3333, 0.3661], ["Ga", 0.8333, 0.6667, 0.3661], ["Ga", 0.8333, 0.1667, 0.3661], ["N", 0.1667, 0.6667, 0.3529], ["N", 0.3333, 1.0, 0.3529], ["N", 0.1667, 0.1667, 0.3529], ["N", 0.3333, 0.5, 0.3529], ["N", 0.5, 0.8333, 0.3529], ["N", 0.5, 0.3333, 0.3529], ["N", 0.6667, 0.6667, 0.3529], ["N", 0.8333, 1.0, 0.3529], ["N", 0.6667, 0.1667, 0.3529], ["N", 0.8333, 0.5, 0.3529], ["N", 0.0, 0.8333, 0.3529], ["N", 1.0, 0.3333, 0.3529], ["H", 0.3333, 1.0, 0.3317], ["H", 0.1667, 0.1667, 0.3317], ["H", 0.3333, 0.5, 0.3317], ["H", 0.5, 0.8333, 0.3317], ["H", 0.6667, 0.6667, 0.3317], ["H", 0.6667, 0.1667, 0.3317], ["H", 0.8333, 0.5, 0.3317], ["H", 0.0, 0.8333, 0.3317], ["H", 1.0, 0.3333, 0.3317], ["Ga", 0.9962, 0.5008, 0.9978], ["Ga", 0.1679, 0.8357, 0.0103], ["Ga", 0.0035, 0.0041, 0.9998], ["Ga", 0.1705, 0.3329, 0.9962], ["Ga", 0.3367, 0.668, 0.0011], ["Ga", 0.3329, 0.1623, 0.0003], ["Ga", 0.5036, 0.5, 0.9979], ["Ga", 0.6716, 0.8322, 0.9975], ["Ga", 0.5003, 0.9961, 0.998], ["Ga", 0.6617, 0.3261, 0.9982], ["Ga", 0.8396, 0.6741, 0.9994], ["Ga", 0.8272, 0.1571, 0.9995], ["N", 0.1649, 0.6647, 0.0136], ["N", 0.3386, 0.9992, 0.0147], ["N", 0.1699, 0.1699, 0.0131], ["N", 0.3347, 0.4987, 0.0121], ["N", 0.5052, 0.8339, 0.0127], ["N", 0.4991, 0.3315, 0.0124], ["N", 0.6691, 0.6666, 0.0126], ["N", 0.8348, 0.9967, 0.0135], ["N", 0.6634, 0.1632, 0.0131], ["N", 0.8293, 0.499, 0.0119], ["N", 0.002, 0.8375, 0.0148], ["N", 0.0001, 0.3323, 0.0103], ["Ga", 0.1661, 0.6633, 0.0547], ["Ga", 0.3375, 0.0031, 0.0551], ["Ga", 0.167, 0.1679, 0.0533], ["Ga", 0.3335, 0.4983, 0.0528], ["Ga", 0.5021, 0.8345, 0.0531], ["Ga", 0.5007, 0.3341, 0.053], ["Ga", 0.6663, 0.6669, 0.0529], ["Ga", 0.8327, 0.9992, 0.0534], ["Ga", 0.6662, 0.1666, 0.0532], ["Ga", 0.832, 0.4994, 0.0527], ["Ga", 0.9971, 0.8339, 0.0552], ["Ga", 0.0004, 0.3326, 0.0521], ["N", 0.0, 0.5, 0.0671], ["N", 0.1667, 0.8333, 0.0671], ["N", 0.0, 0.0, 0.0671], ["N", 0.1667, 0.3333, 0.0671], ["N", 0.3333, 0.6667, 0.0671], ["N", 0.3333, 0.1667, 0.0671], ["N", 0.5, 0.5, 0.0671], ["N", 0.6667, 0.8333, 0.0671], ["N", 0.5, 0.0, 0.0671], ["N", 0.6667, 0.3333, 0.0671], ["N", 0.8333, 0.6667, 0.0671], ["N", 0.8333, 0.1667, 0.0671], ["Ga", 0.0, 0.5, 0.1076], ["Ga", 0.1667, 0.8333, 0.1076], ["Ga", 0.0, 0.0, 0.1076], ["Ga", 0.1667, 0.3333, 0.1076], ["Ga", 0.3333, 0.6667, 0.1076], ["Ga", 0.3333, 0.1667, 0.1076], ["Ga", 0.5, 0.5, 0.1076], ["Ga", 0.6667, 0.8333, 0.1076], ["Ga", 0.5, 0.0, 0.1076], ["Ga", 0.6667, 0.3333, 0.1076], ["Ga", 0.8333, 0.6667, 0.1076], ["Ga", 0.8333, 0.1667, 0.1076], ["N", 0.1667, 0.6667, 0.1209], ["N", 0.3333, 1.0, 0.1209], ["N", 0.1667, 0.1667, 0.1209], ["N", 0.3333, 0.5, 0.1209], ["N", 0.5, 0.8333, 0.1209], ["N", 0.5, 0.3333, 0.1209], ["N", 0.6667, 0.6667, 0.1209], ["N", 0.8333, 1.0, 0.1209], ["N", 0.6667, 0.1667, 0.1209], ["N", 0.8333, 0.5, 0.1209], ["N", 0.0, 0.8333, 0.1209], ["N", 1.0, 0.3333, 0.1209], ["Ga", 0.1667, 0.6667, 0.1614], ["Ga", 0.3333, 1.0, 0.1614], ["Ga", 0.1667, 0.1667, 0.1614], ["Ga", 0.3333, 0.5, 0.1614], ["Ga", 0.5, 0.8333, 0.1614], ["Ga", 0.5, 0.3333, 0.1614], ["Ga", 0.6667, 0.6667, 0.1614], ["Ga", 0.8333, 1.0, 0.1614], ["Ga", 0.6667, 0.1667, 0.1614], ["Ga", 0.8333, 0.5, 0.1614], ["Ga", 0.0, 0.8333, 0.1614], ["Ga", 1.0, 0.3333, 0.1614], ["N", 0.0, 0.5, 0.1747], ["N", 0.1667, 0.8333, 0.1747], ["N", 0.0, 0.0, 0.1747], ["N", 0.1667, 0.3333, 0.1747], ["N", 0.3333, 0.6667, 0.1747], ["N", 0.3333, 0.1667, 0.1747], ["N", 0.5, 0.5, 0.1747], ["N", 0.6667, 0.8333, 0.1747], ["N", 0.5, 0.0, 0.1747], ["N", 0.6667, 0.3333, 0.1747], ["N", 0.8333, 0.6667, 0.1747], ["N", 0.8333, 0.1667, 0.1747], ["Ga", 0.0, 0.5, 0.2153], ["Ga", 0.1667, 0.8333, 0.2153], ["Ga", 0.0, 0.0, 0.2153], ["Ga", 0.1667, 0.3333, 0.2153], ["Ga", 0.3333, 0.6667, 0.2153], ["Ga", 0.3333, 0.1667, 0.2153], ["Ga", 0.5, 0.5, 0.2153], ["Ga", 0.6667, 0.8333, 0.2153], ["Ga", 0.5, 0.0, 0.2153], ["Ga", 0.6667, 0.3333, 0.2153], ["Ga", 0.8333, 0.6667, 0.2153], ["Ga", 0.8333, 0.1667, 0.2153], ["N", 0.1667, 0.6667, 0.2285], ["N", 0.3333, 1.0, 0.2285], ["N", 0.1667, 0.1667, 0.2285], ["N", 0.3333, 0.5, 0.2285], ["N", 0.5, 0.8333, 0.2285], ["N", 0.5, 0.3333, 0.2285], ["N", 0.6667, 0.6667, 0.2285], ["N", 0.8333, 1.0, 0.2285], ["N", 0.6667, 0.1667, 0.2285], ["N", 0.8333, 0.5, 0.2285], ["N", 0.0, 0.8333, 0.2285], ["N", 1.0, 0.3333, 0.2285], ["H", 0.3333, 1.0, 0.2497], ["H", 0.1667, 0.1667, 0.2497], ["H", 0.3333, 0.5, 0.2497], ["H", 0.5, 0.8333, 0.2497], ["H", 0.6667, 0.6667, 0.2497], ["H", 0.6667, 0.1667, 0.2497], ["H", 0.8333, 0.5, 0.2497], ["H", 0.0, 0.8333, 0.2497], ["H", 1.0, 0.3333, 0.2497], ["O", 0.7571, 0.1666, 0.7276], ["La", 0.8794, 0.3096, 0.935], ["Sc", 0.8691, 0.8814, 0.9345], ["O", 0.8269, 0.3401, 0.6667], ["Sc", 0.0971, 0.6745, 0.8283], ["O", 0.1921, 0.3292, 0.9575], ["O", 0.793, 0.9849, 0.91], ["La", 0.5652, 0.3165, 0.7699], ["O", 0.19, 0.838, 0.6187], ["O", 0.0349, 0.7491, 0.7467], ["O", 0.3205, 0.6733, 0.9635], ["O", 0.9911, 0.0024, 0.6224], ["La", 0.8296, 0.6503, 0.863], ["O", 0.3674, 0.2069, 0.9119], ["Sc", 0.343, 0.7747, 0.8816], ["O", 0.1738, 0.5006, 0.6674], ["O", 0.0517, 0.7091, 0.8707], ["La", 0.1251, 0.3816, 0.8296], ["Sc", 0.6833, 0.2418, 0.6978], ["O", 0.9982, 0.5016, 0.6204], ["O", 0.8282, 0.449, 0.9001], ["O", 0.7605, 0.8084, 0.8518], ["La", 0.333, 0.6046, 0.7682], ["Sc", 0.6315, 0.9607, 0.9364], ["O", 0.5711, 0.113, 0.7911], ["O", 0.806, 0.0801, 0.858], ["Sc", 0.1695, 0.6739, 0.6417], ["La", 0.5031, 0.8482, 0.6903], ["O", 0.6643, 0.3383, 0.6209], ["O", 0.3223, 0.9268, 0.724], ["O", 0.7854, 0.713, 0.9082], ["La", 0.9448, 0.3818, 0.7651], ["O", 0.3044, 0.8263, 0.6678], ["O", 0.3261, 0.1477, 0.7574], ["O", 0.0644, 0.0359, 0.9086], ["O", 0.829, 0.6591, 0.6198], ["Sc", 0.1596, 0.3731, 0.7038], ["O", 0.5016, 0.0149, 0.6201], ["O", 0.119, 0.5549, 0.7961], ["O", 0.3447, 0.3464, 0.6679], ["O", 0.6819, 0.0704, 0.6763], ["La", 0.3704, 0.5565, 0.9331], ["O", 0.7995, 0.4572, 0.7725], ["O", 0.2024, 0.6201, 0.9113], ["O", 0.5021, 0.7811, 0.906], ["O", 0.0039, 0.651, 0.6674], ["O", 0.6758, 0.5183, 0.6677], ["La", 0.8402, 0.7023, 0.7736], ["La", 0.1907, 0.7618, 0.9419], ["O", 0.1633, 0.3322, 0.6214], ["La", 0.6235, 0.9618, 0.7634], ["O", 0.5054, 0.8875, 0.8546], ["La", 0.264, 0.0593, 0.8728], ["Sc", 0.1933, 0.1558, 0.94], ["Sc", 0.5036, 0.3486, 0.6452], ["O", 0.3087, 0.9129, 0.905], ["O", 0.2473, 0.8839, 0.8253], ["Sc", 0.667, 0.1646, 0.6403], ["Sc", 0.8387, 0.5141, 0.646], ["O", 0.8759, 0.718, 0.9622], ["La", 0.3368, 0.1405, 0.7074], ["La", 0.2288, 0.9168, 0.772], ["O", 0.1984, 0.0335, 0.669], ["Sc", 0.0001, 0.337, 0.6442], ["O", 0.7794, 0.8884, 0.6923], ["La", 0.1532, 0.2072, 0.7661], ["La", 0.5432, 0.5361, 0.7122], ["O", 0.6841, 0.837, 0.9593], ["La", 0.9043, 0.9889, 0.8182], ["Sc", 0.4797, 0.14, 0.9359], ["O", 0.4133, 0.8287, 0.7872], ["O", 0.0053, 0.3151, 0.8945], ["Sc", 0.8628, 0.0908, 0.6988], ["O", 0.8362, 0.1874, 0.6197], ["O", 0.0304, 0.1969, 0.7255], ["O", 0.4741, 0.9759, 0.9598], ["O", 0.5716, 0.3088, 0.7203], ["O", 0.7876, 0.1219, 0.9626], ["O", 0.3192, 0.6486, 0.6196], ["La", 0.7269, 0.5297, 0.9369], ["O", 0.9908, 0.523, 0.9601], ["O", 0.5121, 0.6661, 0.6685], ["Sc", 0.6666, 0.8836, 0.8745], ["O", 0.0232, 0.2077, 0.6711], ["O", 0.6409, 0.1359, 0.9137], ["O", 0.6456, 0.3042, 0.9597], ["O", 0.1322, 0.5066, 0.7309], ["Sc", 0.3469, 0.515, 0.6448], ["Sc", 0.3259, 0.9949, 0.644], ["O", 0.2799, 0.4079, 0.7945], ["O", 0.4837, 0.1383, 0.8506], ["O", 0.611, 0.5481, 0.7566], ["O", 0.5081, 0.176, 0.6676], ["O", 0.492, 0.4954, 0.62], ["O", 0.2143, 0.6052, 0.8552], ["O", 0.3184, 0.3907, 0.7262], ["O", 0.3319, 0.1713, 0.6213], ["O", 0.0589, 0.981, 0.7847], ["O", 0.9282, 0.6978, 0.8181], ["La", 0.753, 0.7584, 0.6532], ["O", 0.7467, 0.8757, 0.7834], ["Sc", 0.148, 0.1514, 0.6451], ["Sc", 0.0349, 0.5181, 0.8816], ["Sc", 0.973, 0.1252, 0.8847], ["O", 0.5175, 0.5096, 0.9598], ["O", 0.928, 0.4307, 0.8464], ["O", 0.3193, 0.1158, 0.9636], ["Sc", 0.4542, 0.972, 0.8224], ["La", 0.7145, 0.2292, 0.8663], ["O", 0.4937, 0.7457, 0.7321], ["La", 0.1296, 0.7101, 0.7082], ["O", 0.9745, 0.2212, 0.7955], ["O", 0.101, 0.1504, 0.8526], ["O", 0.0203, 0.0137, 0.9624]]}, "definitions": "The barrier for holes is the channel's valence edge less the insulator's, and that for electrons is the insulator's conduction edge less the channel's. By our own rule, the glass's valence edge passes over one filled level for every 20 anions, which in oxides usually puts it 0.2 to 0.7 eV under the highest, and with nitrogen can put it further. Its conduction edge passes over up to as many empty levels that are spread over fewer than ten atoms.", "run_times": ["r²SCAN and HSE06 on the channel's crystal (4 atoms): 11 s on 16 vCPUs (Intel Xeon).", "melt, quench and vibrations of the glass with PET-MAD, 6 runs (100 atoms): 2,043 to 2,118 s each on 4 vCPUs (AMD EPYC).", "r²SCAN relaxation of the glass in the DFT code, 6 runs (100 atoms): 109 to 695 s each on 16 vCPUs (AMD EPYC, Intel Xeon).", "levels of the glass in the DFT code, once with HSE06 and twice with dielectric-dependent PBE0, 6 runs (100 atoms): 292 to 590 s each on 16 vCPUs (AMD EPYC, Intel Xeon).", "melt and quench of the insulator on the channel with PET-MAD, 10 runs (282 atoms): 1,268 to 2,805 s each on 16 vCPUs (AMD EPYC).", "r²SCAN relaxation of the stack in the DFT code, 10 runs (372 atoms): 498 to 1,665 s each on 16 vCPUs (Intel Xeon)."]}